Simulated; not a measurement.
{"formula": "SrMnInCl5", "space_group": "C2/c", "property": "relaxed structure and formation energy", "method": {"name": "r²SCAN+U+rVV10 (U = 1.7 eV on Mn)", "program": "dft", "known_error": "On oxides and halides with a U in our tests, it missed measured formation enthalpies by 0.03 eV per atom and volumes by 2% on average. Its competing phases and elements may have used any of our builds. Put on one zero, their energies agreed within 0.13 meV per atom in nine of ten, but about one magnetic run in fifty ended in another state."}, "notes": ["A learned potential took the relaxation's first steps, and DFT finished it. No distortion of lower symmetry was looked for, except any that an order of spins or orbitals brings, so the crystal may be unstable against one.", "The hull is built from a list of measured and predicted phases of these elements, in the same method. Most of those were relaxed by a learned potential and then loosely by DFT, which in a few left the potential's cell as it was.", "The energies of the metals with a U, and of O₂, F₂ and Cl₂, each have a shift that is fitted to measured formation enthalpies.", "A label such as Cl1 counts that element's sites, in the structure's order.", "Our list of phases has no other structure of this formula, so none was compared.", "In our tests on five chlorides and bromides, the gap in r²SCAN with a U was up to 1.5 eV too narrow.", "r²SCAN+U+rVV10 can choose the wrong magnetic order, or give one to a crystal that really has none."], "caution": "Some of these results are doubtful; see the notes after them.", "structure": {"cell": {"a": 8.913, "b": 12.286, "c": 9.784, "beta": 111.84}, "sites": [["Sr", "4a", 0, 0, 0], ["Mn", "4e", 0, 0.3208, 0.25], ["In", "4e", 0, 0.6551, 0.25], ["Cl", "4e", 0, 0.8898, 0.25], ["Cl", "8f", 0.1332, 0.2073, 0.1334], ["Cl", "8f", 0.1741, 0.4259, 0.4501]], "relaxed_in": "r²SCAN+U+rVV10 (U = 1.7 eV on Mn)", "before_relaxation": {"source": "a calculated one from the Alexandria database", "space_group": "C2/c", "cell": {"a": 9.217, "b": 12.411, "c": 10.272, "beta": 113.42}, "sites": [["Sr", "4a", 0, 0, 0], ["Mn", "4e", 0, 0.3182, 0.25], ["In", "4e", 0, 0.6613, 0.25], ["Cl", "4e", 0, 0.9005, 0.25], ["Cl", "8f", 0.1262, 0.2071, 0.1384], ["Cl", "8f", 0.1715, 0.4324, 0.4294]]}}, "values": {"formation_energy_eV_per_atom": -1.833, "energy_above_hull_meV_per_atom": 97, "band_gap_eV": 3.93, "gap_is_direct": false, "least_direct_gap_eV": 3.95, "density_g_per_cm3": 2.9, "volume_Å3_per_atom": 31.08, "magnetic_order": "antiferromagnetic", "kind_of_order_is_decided_in_this_method": false, "net_moment_μB_per_formula_unit": 0.0, "dimensions_of_bonding": 3, "is_polar": false, "nearest_neighbours_Å": {"Mn–Cl": 2.38, "Sr–Cl": 2.8, "In–Cl": 2.88}, "neighbours": {"Sr": "6 Cl (2 at 2.80 and 4 at 2.91 Å) [SrCl₆ octahedron, angles 81 to 99°]", "Mn": "4 Cl at 2.38 Å [MnCl₄ tetrahedron, angles 102 to 115°]", "In": "5 Cl (1 at 2.88, 2 at 3.10 and 2 at 3.45 Å) [4 more Cl at 3.88 to 3.92 Å]", "Cl1": "2 Sr at 2.80 Å and 1 In at 2.88 Å", "Cl2": "1 Mn at 2.38 Å, 1 Sr at 2.91 Å and 1 In at 3.10 Å", "Cl3": "1 Mn at 2.38 Å, 1 Sr at 2.91 Å and 1 In at 3.45 Å"}, "lowest_mixture_of_other_formulas": [{"formula": "MnInCl3", "space_group": "Pnma", "share_of_atoms": 0.625, "formation_energy_eV_per_atom": -1.373, "structure_is_by_analogy": true}, {"formula": "SrCl2", "space_group": "Pnma", "share_of_atoms": 0.375, "formation_energy_eV_per_atom": -2.857, "structure_is_by_analogy": true}], "energy_above_that_mixture_meV_per_atom": 97}, "notes_on_the_results": {"notes": ["The lowest orders that were compared lie within 1 meV per magnetic atom of each other, so in this method the crystal would order only below about 10 K, if at all, unless other pairs of spins couple more strongly.", "Through its 6 Cl, Sr shares edges with 2 In, and corners with 2 Sr (Sr–Cl–Sr 122°), 4 Mn and 2 In. Through its 4 Cl, Mn shares an edge with 1 In, and corners with 4 Sr and 2 In. Through its 5 Cl, In shares edges with 2 Sr and 1 Mn, and corners with 2 Sr and 2 Mn.", "The formation energy is relative to fcc Sr (ferromagnetic in r²SCAN+rVV10, unlike the real metal; the moments lower that metal by about 8 meV per Sr atom), Mn's fitted energy, fcc In and Cl₂'s fitted energy.", "The SrCl₂ in the mixture lies 9 meV per atom below a measured form, which is in space group Fm-3m (COD 1541509).", "The magnetic order is undecided, since the lowest states are too close to rank with confidence.", "The gap depends on the order: in r²SCAN+U+rVV10 and on the same k-points, another state, with a net moment of 5.0 μB per formula unit, has a gap that is 0.06 eV narrower.", "Occupations of the d shells' natural orbitals, out of 1 for each spin, with U = 1.7 eV on Mn: Mn, majority 1.00 × 2, 0.99 × 3 and minority 0.08, 0.07, 0.06, 0.04, 0.03.", "The band gap is indirect, from Γ to a point near k = (0.33, 0.22, −0.39). The least direct gap lies at a point near k = (0.29, 0, −0.34). Here k is in the reciprocal axes of the conventional cell."]}, "run_times": {"relaxation_and_ground_state": ["The learned potential PET-OMat, first guess at the structure, which DFT may not use (16 atoms): 7 s on 4 vCPUs (Intel Xeon).", "r²SCAN+U+rVV10 single point, 16 runs (spin-polarised): from 6 s (16 atoms, 24 k-points, light settings) to 34 s (16 atoms, 84 k-points) on 16 vCPUs, summing to 4.2 min.", "r²SCAN+U+rVV10 relaxation (16 atoms, 3×3×3 k-mesh, spin-polarised, 7 steps): 24 s on 16 vCPUs (Intel Xeon).", "r²SCAN+U+rVV10 single point with band energies, 3 runs (16 atoms, 84 k-points, spin-polarised): from 29 s (bands at 27 k-points) to 66 s (bands at 56 k-points) on 16 vCPUs (Intel Xeon), summing to 2.4 min.", "Together these used 1.9 vCPU-hours."]}}